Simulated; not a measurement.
{"formula": "Al2Se2S", "space_group": "Imm2", "property": "Raman spectrum", "method": {"name": "harmonic modes at Γ, from force constants by displacements in r²SCAN+rVV10, and Born charges and Raman tensors by perturbation theory in r²SCAN, with Placzek's formula for a powder's areas at 532 nm and 300 K, off resonance", "program": "The DFT code, with our own scripts for the modes, their symmetries and their areas", "known_error": "In our tests on 40 insulators, half of 110 measured Raman lines were met within 1.4%, and nine in ten within 7%; the line of largest area was the one that is measured strongest in 8 of 10 crystals (whose spectra we took from memory), and no efficiency was set against a measured one."}, "notes": ["Strongest means of largest area. Widths aren't calculated, and a narrow line may stand taller.", "Only a few kinds of bond are examined in naming a mode's motion, so it may also stretch others.", "Stability away from Γ wasn't calculated.", "The remaining notes are on the crystal's structure and ground state.", "The gap in r²SCAN+rVV10 is typically 20 to 30% too narrow, by our tests."], "caution": "Some of these results are doubtful; see the notes after them.", "structure": {"cell": {"a": 3.814, "b": 11.353, "c": 5.498}, "sites": [["Al", "4d", 0, 0.1558, 0], ["Se", "4d", 0, 0.3386, 0.2267], ["S", "2a", 0, 0, 0.2333]], "relaxed_in": "r²SCAN+rVV10", "starting_structure": "a calculated one, made by putting other elements into a structure from the Materials Project or the Crystallography Open Database and relaxing it with the learned potential PET-OMat"}, "values": {"lines_allowed_by_symmetry": 12, "strongest_line_cm-1": 141, "strongest_line_percent_of_area": 40, "strongest_line_efficiency_1e-9_per_cm_per_sr": 690, "total_efficiency_1e-9_per_cm_per_sr": 1700, "lines": [{"frequency_cm-1": 96, "symmetry": "B1", "area_percent_of_strongest": 19, "kinetic_energy_and_motion": "S 87%"}, {"frequency_cm-1": 107, "symmetry": "A2", "area_percent_of_strongest": 4, "kinetic_energy_and_motion": "Se 73%, Al 27%"}, {"frequency_cm-1": 134, "symmetry": "B2", "area_percent_of_strongest": 20, "kinetic_energy_and_motion": "Se 74%, Al 16%"}, {"frequency_cm-1": 141, "symmetry": "A1", "area_percent_of_strongest": 100, "kinetic_energy_and_motion": "Se 92%"}, {"frequency_cm-1": 204, "symmetry": "A1", "area_percent_of_strongest": 89, "kinetic_energy_and_motion": "S 57%, Al 27%, Se 17%"}, {"frequency_cm-1": 259, "symmetry": "B2", "area_percent_of_strongest": 1, "kinetic_energy_and_motion": "Se 52%, S 28%, Al 20%"}, {"frequency_cm-1": 298, "symmetry": "A2", "area_percent_of_strongest": "<1", "kinetic_energy_and_motion": "Al 73%, Se 27%"}, {"frequency_cm-1": 311, "symmetry": "B1", "area_percent_of_strongest": 1, "kinetic_energy_and_motion": "Al 75%, Se 25%"}, {"frequency_cm-1": 334, "symmetry": "A1", "area_percent_of_strongest": 3, "kinetic_energy_and_motion": "Al 74%, Se 26%"}, {"frequency_cm-1": 359, "symmetry": "B2", "area_percent_of_strongest": "<1", "kinetic_energy_and_motion": "Al 89%"}, {"frequency_cm-1": 489, "symmetry": "A1", "area_percent_of_strongest": 11, "kinetic_energy_and_motion": "Al 70%, S 30%; stretches Al–S"}, {"frequency_cm-1": 492, "symmetry": "B2", "area_percent_of_strongest": 3, "kinetic_energy_and_motion": "Al 53%, S 46%; stretches Al–S"}], "optical_modes_by_where_symmetry_allows_them": {"Raman": "2A2", "Raman and infrared": "4A1 + 2B1 + 4B2"}, "mean_electronic_permittivity": 5.08}, "ground_state": {"method": "r²SCAN+rVV10", "program": "dft", "energy_above_hull_meV_per_atom": 19, "magnetic_order": "none"}, "notes_on_the_results": {"notes": ["The line at 204 cm⁻¹ is 89% as strong as the strongest, so a small error could make them change places.", "In the vibration at 141 cm⁻¹, with the largest move of an atom taken as 0.1 Å, the first-order changes of length include +0.02 Å for Al–S (2.18 Å long) and +0.03 Å for Al–Se (2.42 to 2.43 Å long).", "With a least direct gap of only 2.61 eV in r²SCAN+rVV10, the Raman strengths are rough, and in our test a gap of 1.2 eV gave ZnO the wrong strongest line. They grow fast as a gap narrows, so any error in the gap shows in them, and a laser of 2.33 eV that is near the real gap, or above it, gives other strengths, by resonance.", "Polar modes are given at their transverse frequencies, with only the Raman area that is scattered within about 15 cm⁻¹ of those. Their longitudinal and oblique waves scatter at other frequencies, up to 545 cm⁻¹, and are left out of the lines, the total and the shares."]}, "run_times": {"this_property": ["r²SCAN+rVV10 finite-difference Γ-point phonons with their ground state (5 atoms, 128 k-points): 43 s on 16 vCPUs (Intel Xeon).", "r²SCAN DFPT permittivity and Born charges with their ground state (5 atoms, 128 k-points, further k-points of its own for the field's response): 52 s on 4 vCPUs (Intel Xeon).", "r²SCAN DFPT Raman tensors and χ⁽²⁾ with their ground state (5 atoms, 72 k-points, 576-point k-mesh for the density and further k-points of its own for the field's response): 59 s on 16 vCPUs (AMD EPYC).", "Together these used 31 vCPU-minutes."]}}